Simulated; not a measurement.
{"formula": "CaPdAuSn", "space_group": "F-43m", "property": "Mössbauer parameters", "of": {"nucleus": "119Sn"}, "method": {"name": "r²SCAN", "program": "dft", "known_error": "In our tests its isomer shifts missed 27 measured ones by 0.12 mm/s on average, and its splittings were typically a quarter off, and too large for tin(II)."}, "notes": ["The parameters are for atoms at rest. Velocities are for the γ ray of 23.87 keV.", "The isomer shift is against CaSnO₃ or SnO₂, from the density at the nucleus by a straight line that is fitted to the measured shifts of 27 sites. How well it ranks similar crystals hasn't been tested.", "The values leave out spin–orbit coupling."], "values": {"sites": {"Sn": {"isomer_shift_mm_per_s": 1.9, "quadrupole_splitting_mm_per_s": 0}}}, "structure": {"cell": {"a": 6.86}, "sites": [["Ca", "4a", 0, 0, 0], ["Pd", "4c", 0.25, 0.25, 0.25], ["Au", "4d", 0.75, 0.75, 0.75], ["Sn", "4b", 0.5, 0.5, 0.5]], "relaxed_in": "r²SCAN", "starting_structure": "a calculated one from the Alexandria database"}, "ground_state": {"method": "r²SCAN", "program": "dft", "energy_above_hull_meV_per_atom": 119, "magnetic_order": "none"}, "notes_on_the_results": {"notes": ["By Löwdin's projections, Sn's valence shell holds 1.48 s and 3.00 p electrons. These counts move charge from anions to cations, so they compare only between sites with like neighbours, and to about 0.03 electron. In a few test crystals an s electron was worth about +3.6 mm/s of shift, and a p electron −0.4."]}, "run_times": {"this_property": ["r²SCAN single point with electric field gradients, 2 runs (4 atoms): 21 s (17×17×17 k-mesh) and 39 s (23×23×23 k-mesh) on 4 vCPUs (AMD EPYC).", "r²SCAN single point (4 atoms, 14×14×14 k-mesh): 20 s on 4 vCPUs (AMD EPYC).", "Together these used 5.3 vCPU-minutes."]}}